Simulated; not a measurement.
{"formula": "RhPdZn2", "space_group": "P4/mmm", "property": "plasma frequency and Fermi velocity", "method": {"name": "r²SCAN", "program": "The DFT code and BoltzTraP2 26.3.1", "known_error": "In our tests on 28 metals, its plasma frequencies missed the measured ones by 13% in the median and were mostly too high, most of all in the magnets Fe and FeSn, at 1.7 and 2.6 times the measured."}, "notes": ["BoltzTraP2 interpolated the bands from 354 irreducible k-points. The sums over the Fermi surface are at 300 K, without spin–orbit coupling. The plasma frequency is Drude's, unscreened. All electrons are taken to have one mean free path λ, which isn't calculated. Correlations that make electrons heavier are left out."], "structure": {"cell": {"a": 3.007, "c": 6.001}, "sites": [["Rh", "1a", 0, 0, 0], ["Pd", "1b", 0, 0, 0.5], ["Zn", "2h", 0.5, 0.5, 0.2419]], "relaxed_in": "r²SCAN", "starting_structure": "a calculated one from the Alexandria database"}, "values": {"plasma_frequency_eV": 5.7, "rms_fermi_velocity_1e5_m_per_s": 9.11, "resistivity_times_mean_free_path_1e-16_ohm_m2": 14.2, "lowest_plasma_frequency_eV": 5.55, "highest_plasma_frequency_eV": 5.77, "resistivity_times_mean_free_path_along_best_axis_1e-16_ohm_m2": 13.8, "resistivity_times_mean_free_path_along_worst_axis_1e-16_ohm_m2": 15.0}, "ground_state": {"method": "r²SCAN", "program": "dft", "energy_above_hull_meV_per_atom": 0, "magnetic_order": "none"}, "notes_on_the_results": {"notes": ["The plasma frequency is 5.77 eV in the ab plane and 5.55 along c, with a root mean square of 5.70. On their own k-mesh, these sums have 0.20 states per eV and atom at the Fermi level.", "The resistivity times λ is 13.8 × 10⁻¹⁶ Ω m² in the ab plane and 15.0 along c, with a harmonic mean of 14.2."]}, "run_times": {"this_property": ["r²SCAN single point with band energies, 3 runs (4 atoms, 810 k-points): from 9 s (bands at 135 k-points) to 12 s (bands at 354 k-points) on 4 vCPUs (AMD EPYC), summing to 31 s.", "BoltzTraP2, band interpolation and Boltzmann transport, 2 runs (4 atoms, 5 bands): 13 s (354 irreducible k-points) and 15 s (135 irreducible k-points) on 4 vCPUs (AMD EPYC).", "Together these used 3.9 vCPU-minutes."]}}